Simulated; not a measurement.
{"formula": "In5Ga6Sn", "space_group": "C2/m", "property": "plasma frequency and Fermi velocity", "method": {"name": "r²SCAN", "program": "The DFT code and BoltzTraP2 26.3.1", "known_error": "In our tests on 28 metals, its plasma frequencies missed the measured ones by 13% in the median and were mostly too high, most of all in the magnets Fe and FeSn, at 1.7 and 2.6 times the measured."}, "notes": ["The remaining notes are on the crystal's structure and ground state.", "r²SCAN puts grey tin, the reference for Sn, about 0.1 eV per atom too far below white tin, the metal (against the real difference in Mehl et al., arXiv:2010.07168). So a metal's formation energy can be about 0.1 eV too high for each Sn atom, as our fit to measured intermetallics also finds, with a wide scatter. That changes its energy above the hull only where elemental Sn is a competing phase."], "caution": "Some of these results are doubtful; see the notes after them.", "structure": {"cell": {"a": 9.584, "b": 12.911, "c": 4.983, "beta": 119.57}, "sites": [["In", "2a", 0, 0, 0], ["In", "4g", 0, 0.3335, 0], ["In", "4h", 0, 0.1675, 0.5], ["Ga", "4i", 0.2489, 0, 0.7483], ["Ga", "8j", 0.2492, 0.166, 0.2549], ["Sn", "2d", 0, 0.5, 0.5]], "relaxed_in": "r²SCAN", "starting_structure": "a calculated one from the Alexandria database"}, "values": {"plasma_frequency_eV": null, "rms_fermi_velocity_1e5_m_per_s": null, "resistivity_times_mean_free_path_1e-16_ohm_m2": null}, "ground_state": {"method": "r²SCAN", "program": "dft", "energy_above_hull_meV_per_atom": 122, "magnetic_order": "none"}, "notes_on_the_results": {"notes": ["The sums over the Fermi surface are at 300 K, without spin–orbit coupling. The plasma frequency is Drude's, unscreened. All electrons are taken to have one mean free path λ, which isn't calculated. Correlations that make electrons heavier are left out. The figures below failed a check, so they are only a guide, and aren't given as values.", "The plasma frequency is 9.30 eV normal to the bc plane, 9.02 along b and 8.41 along c, with a root mean square of 8.92. The root-mean-square velocity is 13.3 × 10⁵ m/s. On their own k-mesh, these sums have 0.39 states per eV and atom at the Fermi level.", "The resistivity times λ is 8.13 × 10⁻¹⁶ Ω m² at 2° from the normal to the bc plane, 8.47 along b and 9.49 at 2° from c, with a harmonic mean of 8.66.", "These figures aren't quite converged: between the two densest k-meshes that were used, the lowest, the middle and the highest plasma frequency differ by 0.37, 0.40 and 0.31 eV, and their root mean square by 4%.", "These figures fail our check of the slopes at some points, where the interpolated ones are about 7% too shallow."]}, "run_times": {"this_property": ["r²SCAN single point with band energies, 21 runs (12 atoms, 168 k-points): from 16 s (bands at 91 k-points) to 86 s (bands at 1,778 k-points) on 16 vCPUs (AMD EPYC), summing to 18 min.", "BoltzTraP2, band interpolation and Boltzmann transport, 4 runs (12 atoms): from 19 s (11 bands, 237 irreducible k-points) to 30 s (11 bands, 1,778 irreducible k-points) on 4 vCPUs (AMD EPYC), summing to 92 s.", "BoltzTraP2, band interpolation and Boltzmann transport, 2 runs (12 atoms, 11 bands): 70 s (5,112 irreducible k-points) and 15 min (14,875 irreducible k-points) on 32 vCPUs.", "Together these used 13 vCPU-hours."]}}